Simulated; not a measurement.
{"formula": "Ba3Ir4Zn2", "space_group": "C2/m", "property": "Bader charges", "method": {"name": "r²SCAN, with Bader's analysis of the density", "program": "our DFT code", "known_error": "In our tests on over 100 crystals, our DFT code's and VASP's mean charges of an element differed by 0.01 e in the median, and by about 0.3 e at most, in perchlorates, where our DFT code's match a calculation with all the electrons."}, "notes": ["Sites are numbered by element in the order of the structure's list, and are given only where an element's atoms differ by 0.05 e or more.", "A Bader charge is not an oxidation state: in a salt it's usually smaller, and in an alloy it also counts how the atoms share the space.", "Our own script averages the atoms' charges, and gives any maximum of the density on a bond between two like atoms of a non-metal or metalloid to those atoms.", "Electrons between the atoms, as in an electride, count as an atom's unless the density has a maximum there.", "The values leave out spin–orbit coupling.", "The remaining notes are on the crystal's structure and ground state.", "The magnetic orders were compared without spin–orbit coupling, which is strong on Ir, and can change which is lowest."], "caution": "The crystal's structure or ground state is in some doubt; see the notes after the results.", "values": {"mean_charges_e": {"Ba": 1.2, "Ir": -0.98, "Zn": 0.16}, "charges_of_unlike_sites_e": {"Ir1": -1.1, "Ir2": -0.86}, "mean_basin_volumes_Å3": {"Ba": 27.3, "Ir": 25.7, "Zn": 17.0}}, "structure": {"cell": {"a": 11.605, "b": 4.467, "c": 8.795, "beta": 106.39}, "sites": [["Ba", "2a", 0, 0, 0], ["Ba", "4i", 0.3744, 0, 0.6267], ["Ir", "4i", 0.0825, 0, 0.6286], ["Ir", "4i", 0.2347, 0, 0.9223], ["Zn", "4i", 0.3302, 0, 0.2268]], "relaxed_in": "r²SCAN", "starting_structure": "a calculated one from the Alexandria database"}, "ground_state": {"method": "r²SCAN", "program": "our DFT code", "energy_above_hull_meV_per_atom": 60, "magnetic_order": "ferromagnetic", "kind_of_order_is_decided_in_this_method": false}, "notes_on_the_results": {"notes": ["The remaining notes are on the crystal's structure and ground state.", "The magnetic order is undecided, since the lowest states are too close to rank with confidence. DFT often gives a metal weak moments that the real one lacks, so this one's may not be real.", "Spin–orbit coupling takes the ground state's largest spin moment from 0.35 to 0.21 μB."]}, "run_times": {"this_property": ["Our DFT code, r²SCAN single point with Bader charges (9 atoms, 480 k-points, spin-polarised): 57 s on 16 vCPUs (AMD EPYC)."]}}